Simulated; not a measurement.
{"formula": "Mg3Rh3In", "space_group": "R-3m", "property": "plasma frequency and Fermi velocity", "method": {"name": "r²SCAN", "program": "The DFT code and BoltzTraP2 26.3.1", "known_error": "In our tests on 28 metals, its plasma frequencies missed the measured ones by 13% in the median and were mostly too high, most of all in the magnets Fe and FeSn, at 1.7 and 2.6 times the measured."}, "notes": ["BoltzTraP2 interpolated the bands from 189 irreducible k-points. The sums over the Fermi surface are at 300 K, without spin–orbit coupling. The plasma frequency is Drude's, unscreened. All electrons are taken to have one mean free path λ, which isn't calculated. Correlations that make electrons heavier are left out."], "values": {"plasma_frequency_eV": 4.18, "rms_fermi_velocity_1e5_m_per_s": 6.33, "resistivity_times_mean_free_path_1e-16_ohm_m2": 18.6, "lowest_plasma_frequency_eV": 3.94, "highest_plasma_frequency_eV": 4.3, "resistivity_times_mean_free_path_along_best_axis_1e-16_ohm_m2": 17.8, "resistivity_times_mean_free_path_along_worst_axis_1e-16_ohm_m2": 20.4}, "structure": {"cell": {"a": 8.804, "c": 5.364}, "sites": [["Mg", "9d", 0.5, 0, 0.5], ["Rh", "9e", 0.5, 0, 0], ["In", "3b", 0, 0, 0.5]], "relaxed_in": "r²SCAN", "starting_structure": "a calculated one from the Alexandria database"}, "ground_state": {"method": "r²SCAN", "program": "dft", "energy_above_hull_meV_per_atom": 8, "magnetic_order": "none"}, "notes_on_the_results": {"notes": ["The plasma frequency is 4.30 eV in the ab plane and 3.94 along c, with a root mean square of 4.18. On their own k-mesh, these sums have 0.29 states per eV and atom at the Fermi level.", "The resistivity times λ is 17.8 × 10⁻¹⁶ Ω m² in the ab plane and 20.4 along c, with a harmonic mean of 18.6."]}, "run_times": {"this_property": ["r²SCAN single point with band energies, 2 runs (7 atoms, 392 k-points): 16 s (bands at 85 k-points) and 23 s (bands at 189 k-points) on 4 vCPUs (AMD EPYC).", "r²SCAN single point with band energies (7 atoms, 392 k-points, bands at 320 k-points): 10 s on 16 vCPUs (AMD EPYC).", "BoltzTraP2, band interpolation and Boltzmann transport, 2 runs (7 atoms, 4 bands): 7 s (189 irreducible k-points) and 8 s (85 irreducible k-points) on 4 vCPUs (AMD EPYC).", "Together these used 6.3 vCPU-minutes."]}}